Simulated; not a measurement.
{"formula": "C12H22Cl2MgN10O6", "space_group": "P-1", "property": "effective masses", "method": {"name": "r²SCAN+rVV10 without spin–orbit coupling or phonons, as the bare bands' conductivity masses, averaged over each edge's carriers at 300 K", "program": "The DFT code and BoltzTraP2 26.3.1"}, "notes": ["A carrier's mass is the harmonic mean over directions.", "The distance to the next band is the least at one k-point, among the states within 0.1 eV of the edge.", "A density-of-states mass gives the effective density of states at 300 K, and can lie under the conductivity mass where a band isn't parabolic.", "Values are capped at 50 mₑ. A heavier mass is only rough, and the interpolation's noise can make it far too light.", "Coordinates of k are in the reciprocal axes of the conventional cell.", "The remaining notes are on the crystal's structure and ground state.", "In a crystal of molecules, the gap in r²SCAN+rVV10 was typically 35 to 45% narrower than by G₀W₀ in our tests."], "caution": "The crystal's structure or ground state is in some doubt; see the notes after the results.", "values": {"electron_mass_mₑ": 9.8, "electron_masses_by_direction_mₑ": {"along b": 4.3, "at 4° from the normal to the bc plane": 20, "at 6° from c": 49}, "electron_density_of_states_mass_mₑ": 7.8, "effective_density_of_conduction_states_at_300_K_per_cm3": 5.5e+20, "conduction_bottom_at": "zone-boundary point k = (0, 0.5, −0.5)", "distance_to_the_next_conduction_band_eV": 0.04, "hole_mass_mₑ": 4.2, "hole_masses_by_direction_mₑ": {"at 2° from a": 1.5, "at 2° from the normal to the ac plane": 25, "along c": "over 50"}, "hole_density_of_states_mass_mₑ": 6.7, "effective_density_of_valence_states_at_300_K_per_cm3": 4.4e+20, "valence_top_at": "zone-boundary point k = (0.5, 0, 0)", "distance_to_the_next_valence_band_eV": 0.29}, "structure": {"cell": {"a": 7.041, "b": 8.486, "c": 9.365, "alpha": 92.97, "beta": 90.9, "gamma": 110.11}, "sites": [["Mg", "1a", 0, 0, 0], ["C", "2i", 0.188, 0.47, 0.3179], ["C", "2i", 0.2314, 0.5002, 0.4631], ["C", "2i", 0.3392, 0.0893, 0.5339], ["C", "2i", 0.3869, 0.6442, 0.5131], ["C", "2i", 0.4523, 0.72, 0.2718], ["C", "2i", 0.5, 0.2429, 0.5831], ["O", "2i", 0.0626, 0.1883, 0.8596], ["O", "2i", 0.2126, 0.9208, 0.9004], ["O", "2i", 0.2313, 0.1661, 0.1363], ["N", "2i", 0.108, 0.8498, 0.533], ["N", "2i", 0.1261, 0.8987, 0.4019], ["N", "2i", 0.2411, 0.967, 0.6182], ["N", "2i", 0.2708, 0.049, 0.3984], ["N", "2i", 0.3, 0.5802, 0.228], ["H", "2i", 0.004, 0.1722, 0.7606], ["H", "2i", 0.0691, 0.3609, 0.2707], ["H", "2i", 0.1306, 0.3087, 0.8802], ["H", "2i", 0.1416, 0.4105, 0.5347], ["H", "2i", 0.2288, 0.9362, 0.796], ["H", "2i", 0.2335, 0.8153, 0.9164], ["H", "2i", 0.258, 0.1318, 0.232], ["H", "2i", 0.2737, 0.5581, 0.1176], ["H", "2i", 0.3642, 0.2276, 0.1017], ["H", "2i", 0.4191, 0.6698, 0.6273], ["H", "2i", 0.468, 0.2011, 0.811], ["Cl", "2i", 0.2992, 0.5796, 0.8988]], "relaxed_in": "r²SCAN+rVV10", "starting_structure": "a measured one from the Crystallography Open Database"}, "ground_state": {"method": "r²SCAN+rVV10", "program": "dft", "energy_above_hull_meV_per_atom": 200, "magnetic_order": "none"}, "notes_on_the_results": {"notes": ["Holes, whose edge lies at the zone-boundary point k = (0.5, 0, 0): 1.49 mₑ at 2° from a, 25.0 at 2° from the normal to the ac plane and 550 along c, with a harmonic mean of 4.20. Their density-of-states mass, with all bands and valleys, is 6.72 mₑ. At the edge's own wavevector, the next band lies 0.46 eV lower. Among the states within 0.1 eV of the edge, that vertical distance falls to about 0.29 eV.", "The remaining notes are on the crystal's structure and ground state.", "The crystal's relaxation moved far from the starting structure.", "Its volume ends 6% smaller than in the measured structure from which it began. The calculation leaves out thermal and zero-point expansion."], "on_the_method": {"known_error": "We have no test on crystals of molecules or on bands as narrow as its electrons' and holes', whose masses depend strongly on the functional, and whose real carriers often hop as small polarons."}}, "run_times": {"this_property": ["r²SCAN+rVV10 single point with band energies, 4 runs (53 atoms, 24 k-points): from 15 s (bands at 61 k-points) to 1.8 min (bands at 305 k-points) on 16 vCPUs, summing to 3.0 min.", "BoltzTraP2, band interpolation and Boltzmann transport (53 atoms, 6 bands, 326 irreducible k-points): 3 s on 4 vCPUs (AMD EPYC).", "Together these used 48 vCPU-minutes."]}}